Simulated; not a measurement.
{"material": "Ti₃Pd₅ on AlGaN₂(10-10)", "family": "contacts to nitride semiconductors", "design": {"semiconductor": "AlGaN2", "face": "(10-10)", "contact": "Ti3Pd5"}, "name": "Ti₃Pd₅ on AlGaN₂(10-10)", "semiconductor": "AlGaN2", "semiconductor_face": "(10-10)", "contact": "Ti3Pd5", "contact_structure": "relaxed from COD 1522190", "contact_space_group": "P4/mmm", "spin": "none, so any magnetic order is left out", "terminating_element": null, "segregated_element": null, "method": "Periodic cells of alternating semiconductor and contact, each with two interfaces and its own orientation of the contact, which takes the strain. The learned potential PET-MAD chose each cell's endings and arrangement. Our DFT code then relaxed all but the semiconductor's middle in r²SCAN (PAW, 480 eV). A barrier joins r²SCAN's Fermi level to the bulk's HSE06 band edges through the electrostatic potential in that middle, with spin–orbit coupling in the valence edge. It is the named face's, and the interface energy is the mean of that face's and the opposite one's. The interface energy is against the bulk semiconductor and the strained contact, whose strain energy is the learned potential's, at the chemical potentials given, which are in the middle of any range that is left free, and against the pure element for any added atoms. That with no reservoir has each cell at the potentials that favour it least, of those that the two crystals allow with the difference between the two mixed elements held as given. A relaxation has settled once its forces are under 0.12 eV/Å and the next step promises under 0.03 eV, or once they are under 0.35 eV/Å and two steps have gained under 0.03 eV.", "check_against_measurements": {"summary": "This method failed its comparison with measurements on such contacts. Against published electron barriers of 13 contacts on GaN and AlN, it was 1.16 eV off (root mean square), though studies of n-type and p-type layers differ by more than that among themselves. Within one study, the difference between two contacts was 1.00 eV off, which is worse than the 0.42 eV of predicting none. AlGaN₂, BN, most compounds and interface energies are unchecked. That comparison came before the search was made to favour stoichiometric faces, and a rerun of most of its cases was still worse than predicting none. The calculated gaps of GaN and AlN are 3.15 and 5.61 eV, against a measured 3.43 (Liu et al., MRS Proceedings) and 6.02 (Physical Review B 82, 075208, 2010). So these values are this method's, and aren't known to be a real contact's.", "properties": {}}, "notes": ["this face is nonpolar, but the ordered crystal's two sides differ, so the barrier is one side's, and is rough, as the potential's slope in the semiconductor's middle is followed in a straight line to the face", "every interface is clean and at 0 K; the search lets the outer 3 to 4 Å of each crystal mix, which for a reactive metal can take up most or all of the contact, as that may be only 11 Å thick", "the search is short and can miss the lowest arrangement, and the barriers have no image lowering or band bending", "the k-mesh is shifted to leave out the zone's centre, so states at a band's very edge aren't sampled; a negative barrier means that the Fermi level lies in the band, and its size is rough", "VASP supplied the band edges' small steps from the k-mesh to the true extrema, and the spin–orbit shift", "the two mixed elements' chemical potentials differ as the energies of formation of AlN and GaN do, or as nearly as the contact allows", "in choosing the cells, any more or less N than a stoichiometric face has was priced at whichever end of the semiconductor's range of chemical potentials favours it least", "AlGaN₂ is an ordered crystal, which stands for the alloy with equal parts"], "caution": "Some of these results are doubtful; see the notes after them.", "electron_barrier_eV": 1.27, "hole_barrier_eV": 2.91, "hse06_band_gap_eV": 4.18, "interface_energy_J_per_m2": 0.42, "interface_energy_with_no_reservoir_J_per_m2": 1.26, "values_are": "means over the cells", "cells_without_a_result": 0, "barrier_standard_error_eV": 0.27, "barrier_standard_error_is": "from the 0.27 eV by which such a contact's cells usually scatter", "chemical_potentials_against_the_elements_eV": {"Al": -2.6, "Ga": -0.65, "N": -0.65, "Ti": -0.86, "Pd": -0.51}, "cells": [{"contact_face": "(001)", "contact_strains_percent": [3.8, -4.0], "area_angstrom2": 64.1, "formula": "Al33Ga35N72Pd42Ti30", "electron_barrier_eV": 1.27, "hole_barrier_eV": 2.91, "interface_energy_J_per_m2": 0.42, "rough_electron_barrier_at_the_opposite_face_eV": 1.04, "k_mesh": [4, 4, 1], "largest_force_eV_per_angstrom": 0.113, "relaxation_settled": true, "thickest_mixed_layer_angstrom": 2.0, "contact_atoms": 72, "contact_atoms_over_3.6_angstrom_from_the_semiconductors": 46, "structure_from_the_learned_potential": {"lattice_angstrom": [[6.291, 0.0, 0.0], [0.0, 10.195, 0.0], [-3.204, -3.351, 41.666]], "species": ["Pd", "Pd", "Pd", "Pd", "Pd", "Pd", "Pd", "Pd", "Pd", "Pd", "Pd", "Ga", "Ti", "Pd", "Ti", "Ti", "Ti", "Ti", "Ti", "N", "N", "N", "N", "Al", "Ga", "Ga", "N", "N", "N", "N", "Ga", "Ga", "N", "N", "N", "N", "Al", "Al", "Al", "Al", "N", "N", "N", "N", "Ga", "Ga", "Ga", "Ga", "Al", "N", "Al", "N", "Al", "N", "Al", "N", "Ga", "N", "Ga", "N", "Ga", "N", "Ga", "N", "Al", "N", "Al", "N", "Al", "N", "Al", "N", "Ga", "N", "Ga", "N", "Ga", "N", "Ga", "N", "Al", "N", "Al", "N", "Al", "N", "Al", "N", "Ga", "N", "Ga", "N", "Ga", "N", "Ga", "N", "Al", "N", "Al", "N", "Al", "N", "Al", "N", "Ga", "N", "Ga", "N", "Ga", "N", "Ga", "N", "Al", "N", "Al", "N", "Al", "N", "Al", "N", "Ga", "N", "Ga", "N", "Ga", "N", "Ga", "N", "Al", "Al", "Al", "Al", "N", "N", "N", "N", "N", "N", "Ga", "Ga", "N", "N", "Ga", "Ga", "Al", "Al", "N", "N", "Al", "Al", "N", "N", "N", "N", "N", "N", "Ti", "Ga", "Ti", "Ti", "Ti", "Ti", "Ga", "Ti", "Pd", "Pd", "Pd", "Pd", "Pd", "Pd", "Pd", "Pd", "Pd", "Pd", "Pd", "Pd", "Ti", "Ti", "Ti", "Ti", "Ti", "Ti", "Pd", "Pd", "Pd", "Pd", "Pd", "Pd", "Ti", "Ti", "Ti", "Ti", "Ti", "Ti", "Pd", "Pd", "Pd", "Pd", "Pd", "Pd", "Pd", "Pd", "Pd", "Pd", "Pd", "Pd", "Ti", "Ti", "Ti", "Ti", "Ti", "Ti"], "cartesian_positions_angstrom": [[6.258, 1.103, -15.939], [3.251, 1.26, -15.902], [6.212, 4.641, -15.917], [3.275, 7.599, -15.878], [6.302, 7.738, -15.856], [3.313, 4.513, -15.79], [1.466, 2.975, -14.453], [1.82, 9.513, -14.405], [4.567, 9.581, -14.277], [4.83, 5.915, -13.773], [1.464, 5.828, -13.769], [0.181, 0.899, -13.504], [5.517, 3.354, -13.521], [3.548, 1.853, -13.32], [0.026, 8.03, -13.255], [3.112, 7.689, -13.264], [3.152, 5.077, -11.621], [3.164, 0.098, -11.508], [0.012, 5.295, -11.481], [6.216, 3.386, -11.492], [3.155, 3.196, -11.46], [3.152, 8.314, -11.378], [0.01, 8.275, -11.302], [0.007, 10.182, -11.244], [1.523, 2.628, -10.57], [4.721, 2.602, -10.483], [1.587, 0.634, -10.427], [4.676, 5.696, -10.41], [1.63, 5.683, -10.409], [4.72, 0.606, -10.401], [4.703, 7.649, -10.414], [1.604, 7.647, -10.41], [1.558, 3.194, -8.71], [4.718, 3.201, -8.666], [1.582, 8.316, -8.635], [4.713, 8.307, -8.631], [4.712, 5.089, -8.589], [1.582, 5.078, -8.59], [1.586, 10.214, -8.584], [4.712, 10.199, -8.569], [0.003, 5.673, -7.726], [0.003, 0.578, -7.722], [3.145, 5.669, -7.708], [3.146, 0.587, -7.707], [3.133, 2.546, -7.738], [0.002, 2.542, -7.729], [0.004, 7.638, -7.706], [3.146, 7.632, -7.693], [3.145, 0.012, -5.876], [3.145, 8.314, -5.912], [3.146, 5.099, -5.877], [3.142, 3.209, -5.933], [0.002, 0.009, -5.881], [0.0, 8.311, -5.919], [0.001, 5.103, -5.884], [0.001, 3.211, -5.93], [1.573, 7.647, -4.994], [1.573, 5.681, -4.994], [1.573, 2.55, -4.994], [1.573, 0.584, -4.994], [4.718, 7.647, -4.994], [4.718, 5.681, -4.994], [4.718, 2.55, -4.994], [4.718, 0.584, -4.994], [4.718, 0.012, -3.178], [4.718, 8.314, -3.178], [4.718, 5.109, -3.178], [4.718, 3.217, -3.178], [1.573, 0.012, -3.178], [1.573, 8.314, -3.178], [1.573, 5.109, -3.178], [1.573, 3.217, -3.178], [3.145, 7.647, -2.27], [3.145, 5.681, -2.27], [3.145, 2.55, -2.27], [3.145, 0.584, -2.27], [0.0, 7.647, -2.27], [0.0, 5.681, -2.27], [0.0, 2.55, -2.27], [0.0, 0.584, -2.27], [0.0, 0.012, -0.454], [0.0, 8.314, -0.454], [0.0, 5.109, -0.454], [0.0, 3.217, -0.454], [3.145, 0.012, -0.454], [3.145, 8.314, -0.454], [3.145, 5.109, -0.454], [3.145, 3.217, -0.454], [4.718, 7.647, 0.454], [4.718, 5.681, 0.454], [4.718, 2.55, 0.454], [4.718, 0.584, 0.454], [1.573, 7.647, 0.454], [1.573, 5.681, 0.454], [1.573, 2.55, 0.454], [1.573, 0.584, 0.454], [1.573, 0.012, 2.27], [1.573, 8.314, 2.27], [1.573, 5.109, 2.27], [1.573, 3.217, 2.27], [4.718, 0.012, 2.27], [4.718, 8.314, 2.27], [4.718, 5.109, 2.27], [4.718, 3.217, 2.27], [0.0, 7.647, 3.178], [0.0, 5.681, 3.178], [0.0, 2.55, 3.178], [0.0, 0.584, 3.178], [3.145, 7.647, 3.178], [3.145, 5.681, 3.178], [3.145, 2.55, 3.178], [3.145, 0.584, 3.178], [3.145, 0.012, 4.994], [3.145, 8.314, 4.994], [3.145, 5.109, 4.994], [3.145, 3.217, 4.994], [0.0, 0.012, 4.994], [0.0, 8.314, 4.994], [0.0, 5.109, 4.994], [0.0, 3.217, 4.994], [1.573, 7.648, 5.883], [1.572, 5.683, 5.915], [1.573, 2.554, 5.892], [1.572, 0.591, 5.904], [4.718, 7.644, 5.88], [4.718, 5.681, 5.919], [4.718, 2.555, 5.894], [4.718, 0.591, 5.902], [4.719, 10.204, 7.683], [1.574, 10.208, 7.689], [1.574, 5.107, 7.709], [4.719, 5.108, 7.716], [1.573, 8.314, 7.721], [4.718, 8.308, 7.719], [1.573, 3.217, 7.747], [4.718, 3.218, 7.752], [6.285, 0.602, 8.594], [3.152, 0.601, 8.593], [3.149, 7.641, 8.597], [6.288, 7.64, 8.595], [3.141, 5.671, 8.642], [0.005, 5.67, 8.642], [0.002, 2.554, 8.628], [3.144, 2.553, 8.628], [6.284, 0.083, 10.379], [3.154, 0.083, 10.379], [3.151, 8.377, 10.426], [6.288, 8.377, 10.422], [3.136, 5.115, 10.446], [0.011, 5.114, 10.447], [0.013, 3.182, 10.54], [3.131, 3.182, 10.541], [1.573, 0.662, 11.237], [4.718, 5.74, 11.242], [1.574, 5.83, 11.287], [4.717, 0.652, 11.317], [1.572, 7.816, 11.401], [4.722, 7.725, 11.482], [4.72, 2.639, 11.638], [1.574, 2.555, 11.647], [4.71, 9.944, 13.132], [4.718, 5.638, 13.186], [1.565, 9.858, 13.217], [1.575, 5.546, 13.258], [6.253, 3.763, 13.701], [3.177, 3.756, 13.708], [3.186, 7.792, 13.89], [6.235, 7.793, 13.873], [3.178, 1.219, 14.353], [6.232, 1.226, 14.335], [1.543, 6.141, 15.798], [4.712, 6.126, 15.809], [4.727, 9.508, 15.78], [1.535, 9.555, 15.789], [1.548, 3.068, 15.929], [4.721, 3.048, 15.948], [3.13, 4.561, 17.3], [3.135, 1.122, 16.997], [3.127, 7.902, 16.945], [-0.013, 4.567, 17.344], [-0.017, 1.133, 17.008], [-0.015, 7.878, 16.988], [1.575, 2.563, 18.663], [1.54, 9.609, 18.632], [1.624, 6.492, 18.658], [4.684, 2.57, 18.672], [4.717, 9.599, 18.631], [4.634, 6.509, 18.647], [3.131, 4.521, 20.175], [3.132, 1.092, 20.274], [3.123, 7.968, 20.293], [-0.018, 4.532, 20.174], [-0.018, 1.109, 20.265], [-0.009, 7.922, 20.27], [1.552, 2.855, 21.467], [1.528, 9.624, 21.512], [1.567, 6.196, 21.453], [4.708, 2.856, 21.46], [4.732, 9.601, 21.489], [4.69, 6.22, 21.426], [3.165, 4.571, 23.065], [3.168, 1.123, 23.016], [3.137, 7.89, 23.045], [-0.057, 4.584, 23.051], [-0.052, 1.137, 23.075], [-0.03, 7.863, 23.064], [1.563, 2.828, 24.259], [1.561, 9.662, 24.359], [1.54, 6.204, 24.446], [4.708, 2.811, 24.391], [4.69, 9.651, 24.45], [4.71, 6.215, 24.474]]}, "structure_relaxed_in_r2scan": {"lattice_angstrom": [[6.291, 0.0, 0.0], [0.0, 10.195, 0.0], [-3.143, -3.385, 41.632]], "species": ["Pd", "Pd", "Pd", "Pd", "Pd", "Pd", "Pd", "Pd", "Pd", "Pd", "Pd", "Ga", "Ti", "Pd", "Ti", "Ti", "Ti", "Ti", "Ti", "N", "N", "N", "N", "Al", "Ga", "Ga", "N", "N", "N", "N", "Ga", "Ga", "N", "N", "N", "N", "Al", "Al", "Al", "Al", "N", "N", "N", "N", "Ga", "Ga", "Ga", "Ga", "Al", "N", "Al", "N", "Al", "N", "Al", "N", "Ga", "N", "Ga", "N", "Ga", "N", "Ga", "N", "Al", "N", "Al", "N", "Al", "N", "Al", "N", "Ga", "N", "Ga", "N", "Ga", "N", "Ga", "N", "Al", "N", "Al", "N", "Al", "N", "Al", "N", "Ga", "N", "Ga", "N", "Ga", "N", "Ga", "N", "Al", "N", "Al", "N", "Al", "N", "Al", "N", "Ga", "N", "Ga", "N", "Ga", "N", "Ga", "N", "Al", "N", "Al", "N", "Al", "N", "Al", "N", "Ga", "N", "Ga", "N", "Ga", "N", "Ga", "N", "Al", "Al", "Al", "Al", "N", "N", "N", "N", "N", "N", "Ga", "Ga", "N", "N", "Ga", "Ga", "Al", "Al", "N", "N", "Al", "Al", "N", "N", "N", "N", "N", "N", "Ti", "Ga", "Ti", "Ti", "Ti", "Ti", "Ga", "Ti", "Pd", "Pd", "Pd", "Pd", "Pd", "Pd", "Pd", "Pd", "Pd", "Pd", "Pd", "Pd", "Ti", "Ti", "Ti", "Ti", "Ti", "Ti", "Pd", "Pd", "Pd", "Pd", "Pd", "Pd", "Ti", "Ti", "Ti", "Ti", "Ti", "Ti", "Pd", "Pd", "Pd", "Pd", "Pd", "Pd", "Pd", "Pd", "Pd", "Pd", "Pd", "Pd", "Ti", "Ti", "Ti", "Ti", "Ti", "Ti"], "cartesian_positions_angstrom": [[6.204, 1.142, -15.932], [3.221, 1.282, -15.895], [6.194, 4.671, -15.897], [3.14, 7.695, -15.834], [6.292, 7.804, -15.831], [3.194, 4.585, -15.824], [1.441, 2.941, -14.43], [1.722, 9.668, -14.279], [4.528, 9.593, -14.285], [4.703, 5.997, -13.869], [1.458, 5.84, -13.754], [-0.041, 1.01, -13.508], [5.59, 3.611, -13.438], [3.633, 1.954, -13.326], [-0.014, 7.948, -13.241], [3.032, 7.784, -13.219], [3.136, 5.1, -11.604], [3.165, 0.158, -11.551], [-0.002, 5.361, -11.475], [6.24, 3.418, -11.406], [3.164, 3.21, -11.428], [3.135, 8.376, -11.336], [-0.007, 8.27, -11.282], [0.019, 10.17, -11.283], [1.526, 2.637, -10.571], [4.74, 2.599, -10.497], [1.581, 0.637, -10.431], [4.645, 5.725, -10.397], [1.646, 5.701, -10.388], [4.743, 0.607, -10.401], [4.675, 7.667, -10.424], [1.599, 7.652, -10.421], [1.568, 3.202, -8.68], [4.717, 3.205, -8.647], [1.577, 8.329, -8.617], [4.71, 8.316, -8.608], [4.704, 5.095, -8.614], [1.583, 5.088, -8.608], [1.587, 10.228, -8.613], [4.713, 10.209, -8.598], [-0.002, 5.683, -7.721], [0.004, 0.588, -7.713], [3.144, 5.683, -7.696], [3.149, 0.594, -7.705], [3.138, 2.553, -7.744], [0.004, 2.551, -7.739], [0.002, 7.645, -7.719], [3.14, 7.643, -7.702], [3.145, 0.016, -5.895], [3.145, 8.317, -5.895], [3.145, 5.104, -5.894], [3.143, 3.21, -5.913], [0.002, 0.013, -5.9], [-0.0, 8.312, -5.903], [-0.0, 5.108, -5.904], [0.002, 3.212, -5.912], [1.573, 7.647, -4.994], [1.573, 5.681, -4.994], [1.573, 2.55, -4.994], [1.573, 0.584, -4.994], [4.718, 7.647, -4.994], [4.718, 5.681, -4.994], [4.718, 2.55, -4.994], [4.718, 0.584, -4.994], [4.718, 0.012, -3.178], [4.718, 8.314, -3.178], [4.718, 5.109, -3.178], [4.718, 3.217, -3.178], [1.573, 0.012, -3.178], [1.573, 8.314, -3.178], [1.573, 5.109, -3.178], [1.573, 3.217, -3.178], [3.145, 7.647, -2.27], [3.145, 5.681, -2.27], [3.145, 2.55, -2.27], [3.145, 0.584, -2.27], [0.0, 7.647, -2.27], [0.0, 5.681, -2.27], [0.0, 2.55, -2.27], [0.0, 0.584, -2.27], [0.0, 0.012, -0.454], [0.0, 8.314, -0.454], [0.0, 5.109, -0.454], [0.0, 3.217, -0.454], [3.145, 0.012, -0.454], [3.145, 8.314, -0.454], [3.145, 5.109, -0.454], [3.145, 3.217, -0.454], [4.718, 7.647, 0.454], [4.718, 5.681, 0.454], [4.718, 2.55, 0.454], [4.718, 0.584, 0.454], [1.573, 7.647, 0.454], [1.573, 5.681, 0.454], [1.573, 2.55, 0.454], [1.573, 0.584, 0.454], [1.573, 0.012, 2.27], [1.573, 8.314, 2.27], [1.573, 5.109, 2.27], [1.573, 3.217, 2.27], [4.718, 0.012, 2.27], [4.718, 8.314, 2.27], [4.718, 5.109, 2.27], [4.718, 3.217, 2.27], [0.0, 7.647, 3.178], [0.0, 5.681, 3.178], [0.0, 2.55, 3.178], [0.0, 0.584, 3.178], [3.145, 7.647, 3.178], [3.145, 5.681, 3.178], [3.145, 2.55, 3.178], [3.145, 0.584, 3.178], [3.145, 0.012, 4.994], [3.145, 8.314, 4.994], [3.145, 5.109, 4.994], [3.145, 3.217, 4.994], [0.0, 0.012, 4.994], [0.0, 8.314, 4.994], [0.0, 5.109, 4.994], [0.0, 3.217, 4.994], [1.573, 7.65, 5.902], [1.573, 5.688, 5.895], [1.573, 2.556, 5.911], [1.573, 0.595, 5.892], [4.718, 7.647, 5.9], [4.718, 5.686, 5.897], [4.718, 2.557, 5.912], [4.718, 0.595, 5.887], [4.718, 10.211, 7.696], [1.572, 10.214, 7.705], [1.573, 5.117, 7.714], [4.718, 5.117, 7.719], [1.573, 8.318, 7.712], [4.718, 8.314, 7.711], [1.573, 3.223, 7.736], [4.718, 3.224, 7.736], [6.283, 0.606, 8.587], [3.152, 0.606, 8.587], [3.148, 7.649, 8.624], [6.289, 7.649, 8.624], [3.144, 5.683, 8.617], [0.002, 5.683, 8.617], [0.0, 2.558, 8.648], [3.145, 2.558, 8.648], [6.28, 0.087, 10.404], [3.155, 0.088, 10.404], [3.159, 8.381, 10.41], [6.278, 8.38, 10.409], [3.137, 5.142, 10.45], [0.01, 5.143, 10.45], [0.008, 3.219, 10.495], [3.137, 3.218, 10.494], [1.572, 0.723, 11.202], [4.718, 5.748, 11.239], [1.573, 5.851, 11.241], [4.717, 0.703, 11.307], [1.573, 7.845, 11.413], [4.719, 7.743, 11.52], [4.718, 2.703, 11.618], [1.573, 2.609, 11.599], [4.713, 10.002, 13.118], [4.721, 5.636, 13.194], [1.564, 9.913, 13.196], [1.577, 5.592, 13.219], [6.282, 3.763, 13.669], [3.157, 3.764, 13.666], [3.2, 7.844, 13.813], [6.222, 7.843, 13.81], [3.163, 1.242, 14.375], [6.254, 1.24, 14.381], [1.555, 6.253, 15.762], [4.703, 6.246, 15.789], [4.703, 9.515, 15.788], [1.563, 9.513, 15.766], [1.568, 3.075, 15.888], [4.707, 3.056, 15.904], [3.129, 4.615, 17.193], [3.133, 1.159, 17.004], [3.136, 7.915, 17.057], [-0.005, 4.605, 17.183], [-0.012, 1.153, 17.01], [-0.018, 7.924, 17.053], [1.563, 2.747, 18.632], [1.596, 9.673, 18.585], [1.543, 6.404, 18.644], [4.7, 2.727, 18.64], [4.672, 9.672, 18.6], [4.718, 6.312, 18.642], [3.126, 4.568, 20.207], [3.132, 1.148, 20.202], [3.133, 7.963, 20.214], [-0.008, 4.559, 20.203], [-0.014, 1.145, 20.205], [-0.018, 7.978, 20.212], [1.552, 2.865, 21.444], [1.558, 9.646, 21.436], [1.545, 6.255, 21.43], [4.71, 2.867, 21.434], [4.702, 9.649, 21.415], [4.716, 6.254, 21.412], [3.149, 4.606, 23.04], [3.148, 1.142, 22.992], [3.142, 7.925, 23.012], [-0.035, 4.6, 23.04], [-0.03, 1.131, 23.023], [-0.03, 7.943, 23.032], [1.561, 2.853, 24.285], [1.562, 9.69, 24.33], [1.538, 6.226, 24.43], [4.718, 2.834, 24.328], [4.695, 9.678, 24.446], [4.721, 6.26, 24.461]]}}], "notes_on_the_results": {"notes": ["in its cell the two crystals have mixed, so the interface isn't abrupt: the barrier there is that of the mixed layer found, and not of the contact's own crystal and face, and the interface energy includes the heat of that reaction, as far as this thin cell and short search let it go", "the search could add or remove atoms at the chemical potentials given, as if from a reservoir, and the interface energy includes what that gained; had the two crystals been their only source, with pure elements left over or the alloy's proportions shifted, the same cells would give 1.26 J/m², or less if those elements reacted in turn"]}, "run_times": ["structure search with the learned potential PET-MAD (212 atoms): 1,421 s on 16 vCPUs (AMD EPYC).", "r²SCAN relaxation in our DFT code (212 atoms): 850 s on 16 vCPUs (Intel Xeon).", "r²SCAN single point in our DFT code (212 atoms): 4,202 s on 16 vCPUs (Intel Xeon)."]}